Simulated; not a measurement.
{"material": "amorphous Al₀.₆Zn₀.₄O₁.₃ on 4H-SiC", "family": "amorphous insulators on GaN and silicon carbide", "design": {"channel": "4H-SiC", "host": "Al", "guest": "Zn", "share": 0.4, "nitrogen": 0}, "what": "one periodic stack of amorphous Al₀.₆Zn₀.₄O₁.₃ and 4H-SiC(0001), with two interfaces", "formula": "Al32Zn21C120H24O81Si120", "method": "Quenched from the melt with the learned potential PET-MAD, and partly relaxed in r²SCAN with the channel's inner planes held. The barriers use this stack's line-up, HSE06 edges for the channel, and dielectric-dependent PBE0 edges for the vibrating glass. The channel is two mirrored halves, whose backs are capped with hydrogen and face each other across a gap.", "check_against_measurements": {"summary": "Barriers for holes were compared with 18 photoemission values from three groups, mostly of simple oxides on GaN. A change of insulator within one group's values was 0.63 eV off, against 1.03 eV for predicting no change, but among the metal oxides alone it was hardly better than predicting no change. Barriers for electrons failed the same check (1.6 eV off, no better than no change), and oxynitrides, the interface's own dipole and the other properties are unchecked.", "properties": {"barrier for holes": {"bar": "missed, with an error in a change of 0.63 eV, where 0.5 was allowed and predicting no change gives 1.03", "least_change_taken_as_resolved": "0.65 eV"}}, "failed": {"barrier for electrons": "an error in a change of 1.63 eV, against a bar of 0.50 and 1.60 for predicting no change"}}, "known_limit": "Against 12 measured cases on GaN and SiC, ten of this method's conduction edges were within about 0.8 eV, as often high as low. MgO's was about 3 eV too low, and that of an oxide of Al and Ti 1.5 eV too high. So a change in the barrier for electrons between insulators was no better than predicting none.", "caveats": ["By our own rule, a cell is partly crystallised if its cations' strongest Bragg peak is over half a perfect crystal's. Glassy ones have 0.15 to 0.4 of it, and some lie between.", "The hybrid's gaps of these glasses can miss those of real films by about 2 eV either way. Silica's is 9.9 eV against a measured 8.9 (Afanas'ev and Stesmans, 2000), and MgO's barriers on GaN are 2.3 eV for holes and 0.1 for electrons, against a measured 1.2 and 2.8 (Supardan and colleagues, 2019)."], "against_photoemission": "This very pair wasn't compared. In the check's Al₂O₃ on 4H-SiC, the insulator's conduction edge over the channel's valence edge is 0.82 eV below one group's measured value, and the barrier for holes is 0.71 eV above one group's measured value. This design may miss by another amount.", "quench_ps": 13.8, "partly_crystallised": false, "strongest_bragg_peak_of_the_cations": 0.176, "barriers_ev": {"electrons": -0.947, "holes": 3.473}, "r2scan_gap_at_one_k_point_ev": 1.265, "largest_force_left_ev_angstrom": 0.907, "structure_from_learned_potential": {"lattice_angstrom": [[9.228, 5.328, 0.0], [-9.228, 5.328, 0.0], [0.0, 0.0, 47.427]], "sites_fractional": [["Si", 0.0027, 0.503, 0.5771], ["Si", 0.1668, 0.8381, 0.5793], ["Si", 0.0057, 0.0066, 0.578], ["Si", 0.1674, 0.3326, 0.5763], ["Si", 0.3342, 0.6697, 0.5776], ["Si", 0.3339, 0.1716, 0.5794], ["Si", 0.5019, 0.5072, 0.5763], ["Si", 0.6725, 0.8399, 0.5781], ["Si", 0.4991, 0.9983, 0.5801], ["Si", 0.6663, 0.3365, 0.5778], ["Si", 0.8356, 0.6687, 0.5784], ["Si", 0.8336, 0.1733, 0.5783], ["C", 0.1687, 0.6715, 0.5651], ["C", 0.3355, 0.0041, 0.5661], ["C", 0.1701, 0.1685, 0.5635], ["C", 0.3331, 0.5035, 0.564], ["C", 0.5022, 0.8352, 0.565], ["C", 0.5007, 0.3373, 0.5652], ["C", 0.6705, 0.6722, 0.5645], ["C", 0.8369, 0.007, 0.5652], ["C", 0.6644, 0.1675, 0.5655], ["C", 0.8339, 0.5017, 0.5643], ["C", 0.0006, 0.8365, 0.5651], ["C", 0.0008, 0.335, 0.5641], ["Si", 0.167, 0.6678, 0.525], ["Si", 0.3337, 0.0008, 0.5257], ["Si", 0.1673, 0.1664, 0.5245], ["Si", 0.3332, 0.5008, 0.5244], ["Si", 0.5003, 0.8337, 0.5251], ["Si", 0.4999, 0.3335, 0.525], ["Si", 0.6676, 0.6679, 0.5248], ["Si", 0.834, 0.0015, 0.5251], ["Si", 0.6658, 0.1664, 0.5252], ["Si", 0.8332, 0.5003, 0.5248], ["Si", 0.0002, 0.8339, 0.5252], ["Si", 0.9997, 0.3331, 0.5246], ["C", 0.1667, 0.5, 0.5116], ["C", 0.3333, 0.8333, 0.5116], ["C", 0.1667, 1.0, 0.5116], ["C", 0.3333, 0.3333, 0.5116], ["C", 0.5, 0.6667, 0.5116], ["C", 0.5, 0.1667, 0.5116], ["C", 0.6667, 0.5, 0.5116], ["C", 0.8333, 0.8333, 0.5116], ["C", 0.6667, 1.0, 0.5116], ["C", 0.8333, 0.3333, 0.5116], ["C", 0.0, 0.6667, 0.5116], ["C", 0.0, 0.1667, 0.5116], ["Si", 0.1667, 0.5, 0.4716], ["Si", 0.3333, 0.8333, 0.4716], ["Si", 0.1667, 1.0, 0.4716], ["Si", 0.3333, 0.3333, 0.4716], ["Si", 0.5, 0.6667, 0.4716], ["Si", 0.5, 0.1667, 0.4716], ["Si", 0.6667, 0.5, 0.4716], ["Si", 0.8333, 0.8333, 0.4716], ["Si", 0.6667, 1.0, 0.4716], ["Si", 0.8333, 0.3333, 0.4716], ["Si", 0.0, 0.6667, 0.4716], ["Si", 0.0, 0.1667, 0.4716], ["C", 0.1667, 0.6667, 0.4583], ["C", 0.3333, 0.0, 0.4583], ["C", 0.1667, 0.1667, 0.4583], ["C", 0.3333, 0.5, 0.4583], ["C", 0.5, 0.8333, 0.4583], ["C", 0.5, 0.3333, 0.4583], ["C", 0.6667, 0.6667, 0.4583], ["C", 0.8333, 0.0, 0.4583], ["C", 0.6667, 0.1667, 0.4583], ["C", 0.8333, 0.5, 0.4583], ["C", 0.0, 0.8333, 0.4583], ["C", 0.0, 0.3333, 0.4583], ["Si", 0.1667, 0.6667, 0.4185], ["Si", 0.3333, 0.0, 0.4185], ["Si", 0.1667, 0.1667, 0.4185], ["Si", 0.3333, 0.5, 0.4185], ["Si", 0.5, 0.8333, 0.4185], ["Si", 0.5, 0.3333, 0.4185], ["Si", 0.6667, 0.6667, 0.4185], ["Si", 0.8333, 0.0, 0.4185], ["Si", 0.6667, 0.1667, 0.4185], ["Si", 0.8333, 0.5, 0.4185], ["Si", 0.0, 0.8333, 0.4185], ["Si", 0.0, 0.3333, 0.4185], ["C", 1.0, 0.5, 0.4054], ["C", 0.1667, 0.8333, 0.4054], ["C", 0.0, 0.0, 0.4054], ["C", 0.1667, 0.3333, 0.4054], ["C", 0.3333, 0.6667, 0.4054], ["C", 0.3333, 0.1667, 0.4054], ["C", 0.5, 0.5, 0.4054], ["C", 0.6667, 0.8333, 0.4054], ["C", 0.5, 1.0, 0.4054], ["C", 0.6667, 0.3333, 0.4054], ["C", 0.8333, 0.6667, 0.4054], ["C", 0.8333, 0.1667, 0.4054], ["Si", 1.0, 0.5, 0.3655], ["Si", 0.1667, 0.8333, 0.3655], ["Si", 0.0, 0.0, 0.3655], ["Si", 0.1667, 0.3333, 0.3655], ["Si", 0.3333, 0.6667, 0.3655], ["Si", 0.3333, 0.1667, 0.3655], ["Si", 0.5, 0.5, 0.3655], ["Si", 0.6667, 0.8333, 0.3655], ["Si", 0.5, 1.0, 0.3655], ["Si", 0.6667, 0.3333, 0.3655], ["Si", 0.8333, 0.6667, 0.3655], ["Si", 0.8333, 0.1667, 0.3655], ["C", 0.1667, 0.6667, 0.3522], ["C", 0.3333, 0.0, 0.3522], ["C", 0.1667, 0.1667, 0.3522], ["C", 0.3333, 0.5, 0.3522], ["C", 0.5, 0.8333, 0.3522], ["C", 0.5, 0.3333, 0.3522], ["C", 0.6667, 0.6667, 0.3522], ["C", 0.8333, 0.0, 0.3522], ["C", 0.6667, 0.1667, 0.3522], ["C", 0.8333, 0.5, 0.3522], ["C", 0.0, 0.8333, 0.3522], ["C", 0.0, 0.3333, 0.3522], ["H", 0.1667, 0.6667, 0.3296], ["H", 0.3333, 0.0, 0.3296], ["H", 0.1667, 0.1667, 0.3296], ["H", 0.3333, 0.5, 0.3296], ["H", 0.5, 0.8333, 0.3296], ["H", 0.5, 0.3333, 0.3296], ["H", 0.6667, 0.6667, 0.3296], ["H", 0.8333, 0.0, 0.3296], ["H", 0.6667, 0.1667, 0.3296], ["H", 0.8333, 0.5, 0.3296], ["H", 0.0, 0.8333, 0.3296], ["H", 0.0, 0.3333, 0.3296], ["Si", 0.9983, 0.503, 0.9995], ["Si", 0.1689, 0.8459, 0.9978], ["Si", 0.9989, 0.0015, 0.0018], ["Si", 0.1678, 0.3385, 0.002], ["Si", 0.3371, 0.671, 0.0005], ["Si", 0.3346, 0.1732, 0.9998], ["Si", 0.4985, 0.5003, 0.0005], ["Si", 0.664, 0.8369, 0.9988], ["Si", 0.5034, 0.0085, 0.9993], ["Si", 0.6689, 0.337, 0.9994], ["Si", 0.8365, 0.6729, 0.0006], ["Si", 0.8351, 0.1689, 0.9988], ["C", 0.1675, 0.6729, 0.0112], ["C", 0.3369, 0.007, 0.0126], ["C", 0.1673, 0.1706, 0.014], ["C", 0.3344, 0.5037, 0.0144], ["C", 0.5009, 0.8398, 0.013], ["C", 0.5021, 0.3366, 0.0132], ["C", 0.6652, 0.6703, 0.0124], ["C", 0.8308, 0.0011, 0.013], ["C", 0.67, 0.1711, 0.0128], ["C", 0.8336, 0.5032, 0.0131], ["C", 0.0025, 0.8375, 0.0142], ["C", 0.9996, 0.3366, 0.0131], ["Si", 0.1666, 0.6681, 0.0522], ["Si", 0.334, 0.0011, 0.0526], ["Si", 0.167, 0.1672, 0.0534], ["Si", 0.3336, 0.5006, 0.0536], ["Si", 0.5004, 0.8348, 0.0529], ["Si", 0.5004, 0.3336, 0.053], ["Si", 0.6663, 0.6676, 0.0527], ["Si", 0.8322, 0.9998, 0.0529], ["Si", 0.6673, 0.1673, 0.0527], ["Si", 0.8334, 0.5002, 0.0529], ["Si", 0.0008, 0.8339, 0.0533], ["Si", 0.9995, 0.3337, 0.053], ["C", 0.1667, 0.5, 0.0662], ["C", 0.3333, 0.8333, 0.0662], ["C", 0.1667, 1.0, 0.0662], ["C", 0.3333, 0.3333, 0.0662], ["C", 0.5, 0.6667, 0.0662], ["C", 0.5, 0.1667, 0.0662], ["C", 0.6667, 0.5, 0.0662], ["C", 0.8333, 0.8333, 0.0662], ["C", 0.6667, 1.0, 0.0662], ["C", 0.8333, 0.3333, 0.0662], ["C", 0.0, 0.6667, 0.0662], ["C", 0.0, 0.1667, 0.0662], ["Si", 0.1667, 0.5, 0.1062], ["Si", 0.3333, 0.8333, 0.1062], ["Si", 0.1667, 1.0, 0.1062], ["Si", 0.3333, 0.3333, 0.1062], ["Si", 0.5, 0.6667, 0.1062], ["Si", 0.5, 0.1667, 0.1062], ["Si", 0.6667, 0.5, 0.1062], ["Si", 0.8333, 0.8333, 0.1062], ["Si", 0.6667, 1.0, 0.1062], ["Si", 0.8333, 0.3333, 0.1062], ["Si", 0.0, 0.6667, 0.1062], ["Si", 0.0, 0.1667, 0.1062], ["C", 0.1667, 0.6667, 0.1195], ["C", 0.3333, 0.0, 0.1195], ["C", 0.1667, 0.1667, 0.1195], ["C", 0.3333, 0.5, 0.1195], ["C", 0.5, 0.8333, 0.1195], ["C", 0.5, 0.3333, 0.1195], ["C", 0.6667, 0.6667, 0.1195], ["C", 0.8333, 0.0, 0.1195], ["C", 0.6667, 0.1667, 0.1195], ["C", 0.8333, 0.5, 0.1195], ["C", 0.0, 0.8333, 0.1195], ["C", 0.0, 0.3333, 0.1195], ["Si", 0.1667, 0.6667, 0.1593], ["Si", 0.3333, 0.0, 0.1593], ["Si", 0.1667, 0.1667, 0.1593], ["Si", 0.3333, 0.5, 0.1593], ["Si", 0.5, 0.8333, 0.1593], ["Si", 0.5, 0.3333, 0.1593], ["Si", 0.6667, 0.6667, 0.1593], ["Si", 0.8333, 0.0, 0.1593], ["Si", 0.6667, 0.1667, 0.1593], ["Si", 0.8333, 0.5, 0.1593], ["Si", 0.0, 0.8333, 0.1593], ["Si", 0.0, 0.3333, 0.1593], ["C", 1.0, 0.5, 0.1724], ["C", 0.1667, 0.8333, 0.1724], ["C", 0.0, 0.0, 0.1724], ["C", 0.1667, 0.3333, 0.1724], ["C", 0.3333, 0.6667, 0.1724], ["C", 0.3333, 0.1667, 0.1724], ["C", 0.5, 0.5, 0.1724], ["C", 0.6667, 0.8333, 0.1724], ["C", 0.5, 1.0, 0.1724], ["C", 0.6667, 0.3333, 0.1724], ["C", 0.8333, 0.6667, 0.1724], ["C", 0.8333, 0.1667, 0.1724], ["Si", 1.0, 0.5, 0.2124], ["Si", 0.1667, 0.8333, 0.2124], ["Si", 0.0, 0.0, 0.2124], ["Si", 0.1667, 0.3333, 0.2124], ["Si", 0.3333, 0.6667, 0.2124], ["Si", 0.3333, 0.1667, 0.2124], ["Si", 0.5, 0.5, 0.2124], ["Si", 0.6667, 0.8333, 0.2124], ["Si", 0.5, 1.0, 0.2124], ["Si", 0.6667, 0.3333, 0.2124], ["Si", 0.8333, 0.6667, 0.2124], ["Si", 0.8333, 0.1667, 0.2124], ["C", 0.1667, 0.6667, 0.2257], ["C", 0.3333, 0.0, 0.2257], ["C", 0.1667, 0.1667, 0.2257], ["C", 0.3333, 0.5, 0.2257], ["C", 0.5, 0.8333, 0.2257], ["C", 0.5, 0.3333, 0.2257], ["C", 0.6667, 0.6667, 0.2257], ["C", 0.8333, 0.0, 0.2257], ["C", 0.6667, 0.1667, 0.2257], ["C", 0.8333, 0.5, 0.2257], ["C", 0.0, 0.8333, 0.2257], ["C", 0.0, 0.3333, 0.2257], ["H", 0.1667, 0.6667, 0.2482], ["H", 0.3333, 0.0, 0.2482], ["H", 0.1667, 0.1667, 0.2482], ["H", 0.3333, 0.5, 0.2482], ["H", 0.5, 0.8333, 0.2482], ["H", 0.5, 0.3333, 0.2482], ["H", 0.6667, 0.6667, 0.2482], ["H", 0.8333, 0.0, 0.2482], ["H", 0.6667, 0.1667, 0.2482], ["H", 0.8333, 0.5, 0.2482], ["H", 0.0, 0.8333, 0.2482], ["H", 0.0, 0.3333, 0.2482], ["O", 0.6963, 0.5714, 0.8112], ["O", 0.1737, 0.3459, 0.9669], ["O", 0.2177, 0.2595, 0.7527], ["O", 0.5179, 0.9263, 0.8428], ["O", 0.1632, 0.3956, 0.7016], ["O", 0.9822, 0.7654, 0.6645], ["O", 0.6549, 0.8035, 0.7223], ["Al", 0.014, 0.2443, 0.6856], ["Al", 0.8271, 0.591, 0.7846], ["O", 0.7987, 0.303, 0.9168], ["Al", 0.9231, 0.4718, 0.9305], ["O", 0.3528, 0.4816, 0.9224], ["Al", 0.5594, 0.9148, 0.94], ["O", 0.9983, 0.2525, 0.8027], ["O", 0.9999, 0.1028, 0.7066], ["O", 0.8265, 0.188, 0.6136], ["Al", 0.5167, 0.5516, 0.8077], ["Zn", 0.3558, 0.4236, 0.692], ["O", 0.3662, 0.1859, 0.8528], ["Zn", 0.9966, 0.1638, 0.946], ["Al", 0.9658, 0.0764, 0.7967], ["Al", 0.6353, 0.478, 0.7323], ["Al", 0.1272, 0.9955, 0.9435], ["Al", 0.88, 0.4423, 0.6933], ["O", 0.6892, 0.8543, 0.6127], ["Zn", 0.4697, 0.0708, 0.8373], ["O", 0.2665, 0.7606, 0.8112], ["Zn", 0.857, 0.0276, 0.633], ["O", 0.9209, 0.0263, 0.7608], ["O", 0.4968, 0.5123, 0.7203], ["O", 0.8325, 0.6641, 0.6125], ["O", 0.1531, 0.0328, 0.6611], ["O", 0.7843, 0.9637, 0.8077], ["O", 0.1657, 0.8402, 0.6131], ["Al", 0.2994, 0.7505, 0.7734], ["Zn", 0.8368, 0.835, 0.7387], ["Al", 0.3855, 0.744, 0.837], ["Zn", 0.6758, 0.9677, 0.7739], ["Al", 0.6211, 0.2063, 0.9376], ["O", 0.6063, 0.0569, 0.9149], ["O", 0.0938, 0.5433, 0.9134], ["O", 0.7323, 0.4042, 0.7156], ["Zn", 0.9578, 0.3081, 0.8398], ["O", 0.996, 0.3254, 0.7477], ["O", 0.6231, 0.2132, 0.8643], ["Al", 0.0217, 0.4159, 0.7852], ["Al", 0.8384, 0.6168, 0.6476], ["O", 0.5366, 0.2978, 0.9139], ["Al", 0.4931, 0.6758, 0.7409], ["O", 0.8449, 0.6799, 0.9673], ["O", 0.4856, 0.763, 0.9187], ["O", 0.5005, 0.518, 0.6108], ["O", 0.7711, 0.6288, 0.7523], ["Al", 0.4162, 0.8237, 0.6364], ["Zn", 0.514, 0.3698, 0.6354], ["Al", 0.9901, 0.9422, 0.6835], ["O", 0.5234, 0.3305, 0.7557], ["O", 0.999, 0.0027, 0.9677], ["O", 0.8572, 0.4606, 0.6575], ["O", 0.4688, 0.6449, 0.8302], ["Zn", 0.8059, 0.3299, 0.7471], ["O", 0.3283, 0.1853, 0.9653], ["O", 0.2669, 0.6794, 0.8661], ["Zn", 0.6859, 0.1252, 0.7118], ["Zn", 0.0806, 0.7556, 0.7267], ["O", 0.8119, 0.9036, 0.6699], ["Al", 0.5144, 0.2842, 0.875], ["O", 0.9859, 0.6752, 0.8536], ["O", 0.9932, 0.4909, 0.6111], ["O", 0.8628, 0.2677, 0.6932], ["Zn", 0.1567, 0.9253, 0.7852], ["O", 0.4839, 0.8087, 0.767], ["Al", 0.0436, 0.1818, 0.7403], ["O", 0.6401, 0.83, 0.9635], ["O", 0.3372, 0.6687, 0.6132], ["Zn", 0.3653, 0.7988, 0.6946], ["Al", 0.8384, 0.3535, 0.6266], ["Al", 0.6452, 0.8524, 0.6861], ["O", 0.8638, 0.4453, 0.7799], ["O", 0.8384, 0.1635, 0.9643], ["O", 0.6711, 0.3315, 0.9651], ["O", 0.4925, 0.9755, 0.6143], ["O", 0.8457, 0.1584, 0.8655], ["O", 0.0401, 0.488, 0.8217], ["Al", 0.1491, 0.5038, 0.7292], ["Zn", 0.6316, 0.689, 0.6366], ["O", 0.3551, 0.6673, 0.9663], ["Zn", 0.0908, 0.6624, 0.8842], ["O", 0.9972, 0.4949, 0.9648], ["O", 0.6566, 0.1244, 0.7535], ["O", 0.1756, 0.326, 0.6103], ["O", 0.9982, 0.7282, 0.7972], ["Al", 0.6552, 0.4926, 0.9095], ["O", 0.12, 0.0635, 0.8074], ["O", 0.2918, 0.8345, 0.6611], ["O", 0.1622, 0.169, 0.9271], ["O", 0.6637, 0.6475, 0.924], ["O", 0.5669, 0.9631, 0.6923], ["O", 0.4788, 0.4883, 0.9659], ["O", 0.843, 0.5666, 0.9162], ["O", 0.0216, 0.0282, 0.6121], ["O", 0.6723, 0.3387, 0.6132], ["Al", 0.3034, 0.1839, 0.8183], ["O", 0.0361, 0.5672, 0.7132], ["O", 0.6214, 0.4767, 0.8727], ["O", 0.5026, 0.749, 0.6603], ["O", 0.1757, 0.5627, 0.7671], ["O", 0.232, 0.8535, 0.7558], ["O", 0.0246, 0.1935, 0.6525], ["O", 0.3844, 0.358, 0.8044], ["Al", 0.3089, 0.3231, 0.9449], ["Zn", 0.1908, 0.5247, 0.9463], ["Al", 0.3856, 0.3705, 0.7656], ["Al", 0.7263, 0.1779, 0.8886], ["Al", 0.0782, 0.6673, 0.8228], ["Zn", 0.7169, 0.9986, 0.8409], ["O", 0.1742, 0.8807, 0.9645], ["O", 0.0085, 0.869, 0.9191], ["Al", 0.5085, 0.6408, 0.942], ["Zn", 0.335, 0.6119, 0.8954], ["O", 0.3823, 0.0861, 0.8012], ["Zn", 0.7819, 0.5881, 0.8481], ["Zn", 0.5034, 0.151, 0.7685], ["O", 0.3347, 0.6578, 0.7225], ["O", 0.3312, 0.3499, 0.6555], ["O", 0.3321, 0.1875, 0.6141], ["O", 0.999, 0.8662, 0.7168], ["Al", 0.856, 0.7271, 0.9326], ["Al", 0.1554, 0.8747, 0.6483], ["O", 0.5198, 0.023, 0.9639], ["Al", 0.1733, 0.1799, 0.6353], ["O", 0.4792, 0.5634, 0.7711], ["O", 0.6585, 0.5518, 0.6585], ["Zn", 0.3189, 0.4926, 0.6302]]}, "structure_after_r2scan": {"lattice_angstrom": [[9.228, 5.328, 0.0], [-9.228, 5.328, 0.0], [0.0, 0.0, 47.427]], "sites_fractional": [["Si", 0.0002, 0.4986, 0.5771], ["Si", 0.166, 0.8328, 0.579], ["Si", 0.0045, 0.0012, 0.5775], ["Si", 0.1656, 0.3279, 0.5767], ["Si", 0.3323, 0.6639, 0.5772], ["Si", 0.3323, 0.1659, 0.5789], ["Si", 0.5002, 0.5014, 0.5763], ["Si", 0.67, 0.8346, 0.5779], ["Si", 0.4975, 0.9926, 0.5801], ["Si", 0.6652, 0.3315, 0.5774], ["Si", 0.8338, 0.6638, 0.5784], ["Si", 0.8324, 0.1673, 0.5777], ["C", 0.1669, 0.6666, 0.565], ["C", 0.3344, 0.9994, 0.566], ["C", 0.1686, 0.1647, 0.5635], ["C", 0.3317, 0.4983, 0.5641], ["C", 0.5006, 0.8305, 0.5649], ["C", 0.4996, 0.3326, 0.5651], ["C", 0.6687, 0.6675, 0.5647], ["C", 0.8354, 0.0017, 0.5651], ["C", 0.6631, 0.1627, 0.5654], ["C", 0.8324, 0.4981, 0.5643], ["C", 0.9993, 0.8315, 0.5651], ["C", 0.9999, 0.3315, 0.5642], ["Si", 0.1666, 0.6668, 0.525], ["Si", 0.3336, 0.0, 0.5256], ["Si", 0.1671, 0.166, 0.5245], ["Si", 0.3328, 0.4998, 0.5245], ["Si", 0.5, 0.8329, 0.525], ["Si", 0.4998, 0.3328, 0.5249], ["Si", 0.6673, 0.6671, 0.5248], ["Si", 0.8338, 0.0006, 0.525], ["Si", 0.6655, 0.1655, 0.5252], ["Si", 0.833, 0.4998, 0.5247], ["Si", 0.9999, 0.8329, 0.5252], ["Si", 0.9998, 0.3327, 0.5247], ["C", 0.1667, 0.5, 0.5116], ["C", 0.3333, 0.8333, 0.5116], ["C", 0.1667, 1.0, 0.5116], ["C", 0.3333, 0.3333, 0.5116], ["C", 0.5, 0.6667, 0.5116], ["C", 0.5, 0.1667, 0.5116], ["C", 0.6667, 0.5, 0.5116], ["C", 0.8333, 0.8333, 0.5116], ["C", 0.6667, 1.0, 0.5116], ["C", 0.8333, 0.3333, 0.5116], ["C", 0.0, 0.6667, 0.5116], ["C", 0.0, 0.1667, 0.5116], ["Si", 0.1667, 0.5, 0.4716], ["Si", 0.3333, 0.8333, 0.4716], ["Si", 0.1667, 1.0, 0.4716], ["Si", 0.3333, 0.3333, 0.4716], ["Si", 0.5, 0.6667, 0.4716], ["Si", 0.5, 0.1667, 0.4716], ["Si", 0.6667, 0.5, 0.4716], ["Si", 0.8333, 0.8333, 0.4716], ["Si", 0.6667, 1.0, 0.4716], ["Si", 0.8333, 0.3333, 0.4716], ["Si", 0.0, 0.6667, 0.4716], ["Si", 0.0, 0.1667, 0.4716], ["C", 0.1667, 0.6667, 0.4583], ["C", 0.3333, 0.0, 0.4583], ["C", 0.1667, 0.1667, 0.4583], ["C", 0.3333, 0.5, 0.4583], ["C", 0.5, 0.8333, 0.4583], ["C", 0.5, 0.3333, 0.4583], ["C", 0.6667, 0.6667, 0.4583], ["C", 0.8333, 0.0, 0.4583], ["C", 0.6667, 0.1667, 0.4583], ["C", 0.8333, 0.5, 0.4583], ["C", 0.0, 0.8333, 0.4583], ["C", 0.0, 0.3333, 0.4583], ["Si", 0.1667, 0.6667, 0.4185], ["Si", 0.3333, 0.0, 0.4185], ["Si", 0.1667, 0.1667, 0.4185], ["Si", 0.3333, 0.5, 0.4185], ["Si", 0.5, 0.8333, 0.4185], ["Si", 0.5, 0.3333, 0.4185], ["Si", 0.6667, 0.6667, 0.4185], ["Si", 0.8333, 0.0, 0.4185], ["Si", 0.6667, 0.1667, 0.4185], ["Si", 0.8333, 0.5, 0.4185], ["Si", 0.0, 0.8333, 0.4185], ["Si", 0.0, 0.3333, 0.4185], ["C", 1.0, 0.5, 0.4054], ["C", 0.1667, 0.8333, 0.4054], ["C", 0.0, 0.0, 0.4054], ["C", 0.1667, 0.3333, 0.4054], ["C", 0.3333, 0.6667, 0.4054], ["C", 0.3333, 0.1667, 0.4054], ["C", 0.5, 0.5, 0.4054], ["C", 0.6667, 0.8333, 0.4054], ["C", 0.5, 1.0, 0.4054], ["C", 0.6667, 0.3333, 0.4054], ["C", 0.8333, 0.6667, 0.4054], ["C", 0.8333, 0.1667, 0.4054], ["Si", 1.0, 0.5, 0.3655], ["Si", 0.1667, 0.8333, 0.3655], ["Si", 0.0, 0.0, 0.3655], ["Si", 0.1667, 0.3333, 0.3655], ["Si", 0.3333, 0.6667, 0.3655], ["Si", 0.3333, 0.1667, 0.3655], ["Si", 0.5, 0.5, 0.3655], ["Si", 0.6667, 0.8333, 0.3655], ["Si", 0.5, 1.0, 0.3655], ["Si", 0.6667, 0.3333, 0.3655], ["Si", 0.8333, 0.6667, 0.3655], ["Si", 0.8333, 0.1667, 0.3655], ["C", 0.1667, 0.6667, 0.3522], ["C", 0.3333, 0.0, 0.3522], ["C", 0.1667, 0.1667, 0.3522], ["C", 0.3333, 0.5, 0.3522], ["C", 0.5, 0.8333, 0.3522], ["C", 0.5, 0.3333, 0.3522], ["C", 0.6667, 0.6667, 0.3522], ["C", 0.8333, 0.0, 0.3522], ["C", 0.6667, 0.1667, 0.3522], ["C", 0.8333, 0.5, 0.3522], ["C", 0.0, 0.8333, 0.3522], ["C", 0.0, 0.3333, 0.3522], ["H", 0.1667, 0.6667, 0.3296], ["H", 0.3333, 0.0, 0.3296], ["H", 0.1667, 0.1667, 0.3296], ["H", 0.3333, 0.5, 0.3296], ["H", 0.5, 0.8333, 0.3296], ["H", 0.5, 0.3333, 0.3296], ["H", 0.6667, 0.6667, 0.3296], ["H", 0.8333, 0.0, 0.3296], ["H", 0.6667, 0.1667, 0.3296], ["H", 0.8333, 0.5, 0.3296], ["H", 0.0, 0.8333, 0.3296], ["H", 0.0, 0.3333, 0.3296], ["Si", 0.9988, 0.4988, 0.9998], ["Si", 0.1681, 0.8402, 0.9982], ["Si", 0.9985, 0.9962, 0.0014], ["Si", 0.1699, 0.3344, 0.0008], ["Si", 0.3357, 0.6727, 0.0007], ["Si", 0.3348, 0.1674, 0.9995], ["Si", 0.5003, 0.4971, 0.9997], ["Si", 0.6616, 0.8265, 0.9989], ["Si", 0.503, 0.0009, 0.0016], ["Si", 0.67, 0.3302, 0.9988], ["Si", 0.8354, 0.6669, 0.0], ["Si", 0.8356, 0.1639, 0.0009], ["C", 0.1656, 0.6687, 0.0119], ["C", 0.3362, 0.0019, 0.0129], ["C", 0.1671, 0.1664, 0.0134], ["C", 0.3352, 0.5026, 0.0129], ["C", 0.5016, 0.8341, 0.014], ["C", 0.5029, 0.3325, 0.0124], ["C", 0.6661, 0.6645, 0.0126], ["C", 0.8301, 0.995, 0.0128], ["C", 0.6701, 0.1664, 0.0138], ["C", 0.8334, 0.4985, 0.0127], ["C", 0.0009, 0.8325, 0.0138], ["C", 0.0016, 0.3329, 0.013], ["Si", 0.166, 0.6674, 0.0525], ["Si", 0.3335, 0.0003, 0.0528], ["Si", 0.1669, 0.1667, 0.0531], ["Si", 0.3336, 0.5005, 0.053], ["Si", 0.5005, 0.8333, 0.0534], ["Si", 0.5009, 0.3331, 0.0526], ["Si", 0.6664, 0.6664, 0.0527], ["Si", 0.8319, 0.9983, 0.053], ["Si", 0.6673, 0.1668, 0.0533], ["Si", 0.8331, 0.4995, 0.0527], ["Si", 0.0004, 0.833, 0.0531], ["Si", 0.0002, 0.3332, 0.0531], ["C", 0.1667, 0.5, 0.0662], ["C", 0.3333, 0.8333, 0.0662], ["C", 0.1667, 1.0, 0.0662], ["C", 0.3333, 0.3333, 0.0662], ["C", 0.5, 0.6667, 0.0662], ["C", 0.5, 0.1667, 0.0662], ["C", 0.6667, 0.5, 0.0662], ["C", 0.8333, 0.8333, 0.0662], ["C", 0.6667, 1.0, 0.0662], ["C", 0.8333, 0.3333, 0.0662], ["C", 0.0, 0.6667, 0.0662], ["C", 0.0, 0.1667, 0.0662], ["Si", 0.1667, 0.5, 0.1062], ["Si", 0.3333, 0.8333, 0.1062], ["Si", 0.1667, 1.0, 0.1062], ["Si", 0.3333, 0.3333, 0.1062], ["Si", 0.5, 0.6667, 0.1062], ["Si", 0.5, 0.1667, 0.1062], ["Si", 0.6667, 0.5, 0.1062], ["Si", 0.8333, 0.8333, 0.1062], ["Si", 0.6667, 1.0, 0.1062], ["Si", 0.8333, 0.3333, 0.1062], ["Si", 0.0, 0.6667, 0.1062], ["Si", 0.0, 0.1667, 0.1062], ["C", 0.1667, 0.6667, 0.1195], ["C", 0.3333, 0.0, 0.1195], ["C", 0.1667, 0.1667, 0.1195], ["C", 0.3333, 0.5, 0.1195], ["C", 0.5, 0.8333, 0.1195], ["C", 0.5, 0.3333, 0.1195], ["C", 0.6667, 0.6667, 0.1195], ["C", 0.8333, 0.0, 0.1195], ["C", 0.6667, 0.1667, 0.1195], ["C", 0.8333, 0.5, 0.1195], ["C", 0.0, 0.8333, 0.1195], ["C", 0.0, 0.3333, 0.1195], ["Si", 0.1667, 0.6667, 0.1593], ["Si", 0.3333, 0.0, 0.1593], ["Si", 0.1667, 0.1667, 0.1593], ["Si", 0.3333, 0.5, 0.1593], ["Si", 0.5, 0.8333, 0.1593], ["Si", 0.5, 0.3333, 0.1593], ["Si", 0.6667, 0.6667, 0.1593], ["Si", 0.8333, 0.0, 0.1593], ["Si", 0.6667, 0.1667, 0.1593], ["Si", 0.8333, 0.5, 0.1593], ["Si", 0.0, 0.8333, 0.1593], ["Si", 0.0, 0.3333, 0.1593], ["C", 1.0, 0.5, 0.1724], ["C", 0.1667, 0.8333, 0.1724], ["C", 0.0, 0.0, 0.1724], ["C", 0.1667, 0.3333, 0.1724], ["C", 0.3333, 0.6667, 0.1724], ["C", 0.3333, 0.1667, 0.1724], ["C", 0.5, 0.5, 0.1724], ["C", 0.6667, 0.8333, 0.1724], ["C", 0.5, 1.0, 0.1724], ["C", 0.6667, 0.3333, 0.1724], ["C", 0.8333, 0.6667, 0.1724], ["C", 0.8333, 0.1667, 0.1724], ["Si", 1.0, 0.5, 0.2124], ["Si", 0.1667, 0.8333, 0.2124], ["Si", 0.0, 0.0, 0.2124], ["Si", 0.1667, 0.3333, 0.2124], ["Si", 0.3333, 0.6667, 0.2124], ["Si", 0.3333, 0.1667, 0.2124], ["Si", 0.5, 0.5, 0.2124], ["Si", 0.6667, 0.8333, 0.2124], ["Si", 0.5, 1.0, 0.2124], ["Si", 0.6667, 0.3333, 0.2124], ["Si", 0.8333, 0.6667, 0.2124], ["Si", 0.8333, 0.1667, 0.2124], ["C", 0.1667, 0.6667, 0.2257], ["C", 0.3333, 0.0, 0.2257], ["C", 0.1667, 0.1667, 0.2257], ["C", 0.3333, 0.5, 0.2257], ["C", 0.5, 0.8333, 0.2257], ["C", 0.5, 0.3333, 0.2257], ["C", 0.6667, 0.6667, 0.2257], ["C", 0.8333, 0.0, 0.2257], ["C", 0.6667, 0.1667, 0.2257], ["C", 0.8333, 0.5, 0.2257], ["C", 0.0, 0.8333, 0.2257], ["C", 0.0, 0.3333, 0.2257], ["H", 0.1667, 0.6667, 0.2482], ["H", 0.3333, 0.0, 0.2482], ["H", 0.1667, 0.1667, 0.2482], ["H", 0.3333, 0.5, 0.2482], ["H", 0.5, 0.8333, 0.2482], ["H", 0.5, 0.3333, 0.2482], ["H", 0.6667, 0.6667, 0.2482], ["H", 0.8333, 0.0, 0.2482], ["H", 0.6667, 0.1667, 0.2482], ["H", 0.8333, 0.5, 0.2482], ["H", 0.0, 0.8333, 0.2482], ["H", 0.0, 0.3333, 0.2482], ["O", 0.6873, 0.5303, 0.8102], ["O", 0.1776, 0.3396, 0.9652], ["O", 0.2051, 0.214, 0.7533], ["O", 0.5067, 0.8883, 0.8406], ["O", 0.1511, 0.3555, 0.7027], ["O", 0.9826, 0.7402, 0.6639], ["O", 0.6438, 0.756, 0.7216], ["Al", 0.0017, 0.2074, 0.6865], ["Al", 0.818, 0.5468, 0.7843], ["O", 0.8065, 0.273, 0.918], ["Al", 0.9223, 0.4474, 0.9311], ["O", 0.3644, 0.4601, 0.9199], ["Al", 0.5172, 0.8617, 0.9441], ["O", 0.9853, 0.2057, 0.8035], ["O", 0.9864, 0.0636, 0.7069], ["O", 0.826, 0.177, 0.6131], ["Al", 0.5073, 0.5091, 0.8078], ["Zn", 0.3438, 0.3877, 0.6925], ["O", 0.3528, 0.1472, 0.8531], ["Zn", 0.0075, 0.1615, 0.9467], ["Al", 0.9523, 0.0289, 0.7974], ["Al", 0.6216, 0.4327, 0.7329], ["Al", 0.123, 0.9792, 0.9432], ["Al", 0.8658, 0.4031, 0.6937], ["O", 0.6839, 0.8447, 0.6128], ["Zn", 0.4526, 0.0302, 0.841], ["O", 0.2568, 0.7166, 0.8105], ["Zn", 0.8525, 0.0114, 0.6323], ["O", 0.9074, 0.9806, 0.7613], ["O", 0.4824, 0.4662, 0.7212], ["O", 0.8264, 0.6551, 0.6129], ["O", 0.1467, 0.01, 0.6611], ["O", 0.7712, 0.9189, 0.8087], ["O", 0.1657, 0.8309, 0.6128], ["Al", 0.2895, 0.7077, 0.7728], ["Zn", 0.8265, 0.7909, 0.7381], ["Al", 0.3778, 0.7043, 0.8362], ["Zn", 0.663, 0.9232, 0.7753], ["Al", 0.6847, 0.1612, 0.9479], ["O", 0.6221, 0.0183, 0.9207], ["O", 0.0935, 0.5156, 0.9137], ["O", 0.716, 0.3563, 0.7161], ["Zn", 0.9455, 0.2634, 0.8405], ["O", 0.9833, 0.2806, 0.7487], ["O", 0.5908, 0.1583, 0.8707], ["Al", 0.0115, 0.3694, 0.7857], ["Al", 0.8374, 0.5928, 0.647], ["O", 0.5015, 0.2905, 0.9137], ["Al", 0.4823, 0.6324, 0.7407], ["O", 0.8381, 0.6681, 0.9665], ["O", 0.4727, 0.7308, 0.9181], ["O", 0.4987, 0.5076, 0.611], ["O", 0.7625, 0.584, 0.7518], ["Al", 0.419, 0.8109, 0.6358], ["Zn", 0.5093, 0.3551, 0.6348], ["Al", 0.9829, 0.9081, 0.6829], ["O", 0.511, 0.2867, 0.7565], ["O", 0.9959, 0.9941, 0.9669], ["O", 0.8501, 0.4329, 0.6583], ["O", 0.4622, 0.6057, 0.83], ["Zn", 0.7955, 0.2877, 0.7478], ["O", 0.328, 0.1727, 0.9652], ["O", 0.259, 0.6417, 0.8651], ["Zn", 0.6746, 0.0864, 0.7129], ["Zn", 0.0706, 0.7172, 0.7266], ["O", 0.8048, 0.8701, 0.6692], ["Al", 0.4947, 0.2501, 0.877], ["O", 0.9832, 0.639, 0.853], ["O", 0.9849, 0.4842, 0.6112], ["O", 0.8503, 0.2295, 0.694], ["Zn", 0.1509, 0.8815, 0.7864], ["O", 0.474, 0.7656, 0.7665], ["Al", 0.0307, 0.1372, 0.741], ["O", 0.631, 0.8042, 0.9638], ["O", 0.3347, 0.6585, 0.6127], ["Zn", 0.3591, 0.756, 0.693], ["Al", 0.8344, 0.3379, 0.6261], ["Al", 0.6381, 0.8144, 0.6859], ["O", 0.8524, 0.399, 0.7809], ["O", 0.8364, 0.1587, 0.9654], ["O", 0.6823, 0.3103, 0.9647], ["O", 0.491, 0.9658, 0.6143], ["O", 0.8255, 0.1204, 0.8663], ["O", 0.0317, 0.4429, 0.822], ["Al", 0.1371, 0.464, 0.7296], ["Zn", 0.6442, 0.6759, 0.6347], ["O", 0.3485, 0.6936, 0.9659], ["Zn", 0.0854, 0.626, 0.8837], ["O", 0.0009, 0.4884, 0.9649], ["O", 0.6457, 0.082, 0.7548], ["O", 0.1723, 0.3178, 0.6108], ["O", 0.9896, 0.682, 0.7968], ["Al", 0.6523, 0.4661, 0.9078], ["O", 0.1077, 0.0178, 0.8076], ["O", 0.2921, 0.8144, 0.661], ["O", 0.1624, 0.1506, 0.9256], ["O", 0.6745, 0.6335, 0.9193], ["O", 0.5604, 0.9239, 0.6934], ["O", 0.4869, 0.4853, 0.9649], ["O", 0.8413, 0.5383, 0.9159], ["O", 0.0196, 0.0181, 0.6117], ["O", 0.6712, 0.3301, 0.6129], ["Al", 0.2903, 0.1411, 0.8187], ["O", 0.0208, 0.5251, 0.7142], ["O", 0.6265, 0.4392, 0.8707], ["O", 0.4941, 0.7206, 0.6596], ["O", 0.1646, 0.5189, 0.7672], ["O", 0.2204, 0.8103, 0.7559], ["O", 0.0175, 0.1702, 0.6528], ["O", 0.3731, 0.3156, 0.8046], ["Al", 0.3264, 0.3005, 0.9403], ["Zn", 0.1994, 0.5229, 0.9479], ["Al", 0.373, 0.3275, 0.7659], ["Al", 0.7116, 0.1362, 0.8922], ["Al", 0.071, 0.6227, 0.8225], ["Zn", 0.7056, 0.9578, 0.8421], ["O", 0.1725, 0.8699, 0.9646], ["O", 0.0116, 0.8487, 0.9184], ["Al", 0.5242, 0.6198, 0.9379], ["Zn", 0.325, 0.5753, 0.8948], ["O", 0.3703, 0.0429, 0.8023], ["Zn", 0.7808, 0.5534, 0.8465], ["Zn", 0.4947, 0.1098, 0.7702], ["O", 0.3236, 0.6172, 0.7222], ["O", 0.3252, 0.3314, 0.6553], ["O", 0.329, 0.1775, 0.6137], ["O", 0.99, 0.8283, 0.7161], ["Al", 0.86, 0.704, 0.9312], ["Al", 0.1561, 0.8555, 0.6482], ["O", 0.5259, 0.0044, 0.9668], ["Al", 0.1689, 0.1642, 0.6348], ["O", 0.4681, 0.5207, 0.7712], ["O", 0.6585, 0.532, 0.6583], ["Zn", 0.3201, 0.4834, 0.6306]]}, "definitions": "The barrier for holes is the channel's valence edge less the insulator's, and that for electrons is the insulator's conduction edge less the channel's. By our own rule, the glass's valence edge passes over one filled level for every 20 anions, which in oxides usually puts it 0.2 to 0.7 eV under the highest, and with nitrogen can put it further. Its conduction edge passes over up to as many empty levels that are spread over fewer than ten atoms.", "run_times": ["r²SCAN and HSE06 on the channel's crystal (8 atoms): 8 s on 16 vCPUs (Intel Xeon).", "melt, quench and vibrations of the glass with PET-MAD, 6 runs (131 atoms): 1,614 to 3,721 s each on 4 vCPUs (AMD EPYC, Intel Xeon).", "r²SCAN relaxation of the glass in the DFT code, 6 runs (131 atoms): 210 to 598 s each on 16 vCPUs (AMD EPYC, Intel Xeon).", "levels of the glass in the DFT code, once with HSE06 and twice with dielectric-dependent PBE0, 6 runs (131 atoms): 362 to 764 s each on 16 vCPUs (AMD EPYC, Intel Xeon).", "melt and quench of the insulator on the channel with PET-MAD, 10 runs (302 atoms): 1,269 to 4,414 s each on 16 vCPUs (AMD EPYC).", "r²SCAN relaxation of the stack in the DFT code, 10 runs (398 atoms): 217 to 685 s each on 16 vCPUs (Intel Xeon)."]}